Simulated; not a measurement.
{"formula": "Mn2Pd3Pt3", "space_group": "Pmmm", "property": "altermagnetism and spin splitting", "method": {"name": "r²SCAN", "program": "dft", "known_error": "Its classing of a given order agreed with a second analysis for all 137 antiferromagnets in our tests, so it is as sure as the calculated order and structure."}, "notes": ["The values leave out spin–orbit coupling.", "The remaining notes are on the crystal's structure and ground state.", "r²SCAN can give a metal moments that are too large, or that the real one lacks, and can choose the wrong order."], "values": {"is_altermagnet": false, "largest_spin_moment_within_a_sphere_μB": 4.12}, "structure": {"cell": {"a": 3.906, "b": 3.903, "c": 7.811}, "sites": [["Mn", "2q", 0, 0, 0.2495], ["Pd", "1e", 0, 0.5, 0], ["Pd", "2t", 0.5, 0.5, 0.2494], ["Pt", "1b", 0.5, 0, 0], ["Pt", "1d", 0.5, 0, 0.5], ["Pt", "1g", 0, 0.5, 0.5]], "relaxed_in": "r²SCAN", "starting_structure": "a calculated one from the Alexandria database"}, "ground_state": {"method": "r²SCAN", "program": "dft", "energy_above_hull_meV_per_atom": 0, "magnetic_order": "antiferromagnetic"}, "notes_on_the_results": {"notes": ["In the calculated order, spins are opposed in 1/6 of the Mn–Mn pairs at 3.90 Å and in 1/3 at 5.52 Å. The real crystal's pattern can be another.", "It isn't an altermagnet, since a translation takes one spin's atoms to the other's, which makes the two spins' bands the same at every k-point. None of the orders that were searched is one."]}}